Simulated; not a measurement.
{"film": "amorphous In–Ga–Zn oxide (In:Ga:Zn = 3:1:1)", "defect": "one added O", "series": "Added O atoms in amorphous In–Ga–Zn oxide (In:Ga:Zn = 3:1:1), from site to site", "method": "Plane-wave PAW DFT in our DFT code, at the one k-point (¼, ¼, ¼) and at the film's own fixed lattice. r²SCAN found the structures, with the middle of a smooth cutoff at 330 eV in the searches and then at 540 eV. HSE06, DD-PBE0 and HISS are single points at those structures, at 510 eV. DD-PBE0 has 1/ε∞ = 0.26 of exact exchange, by the film's calculated ε∞, and HISS is a double range-separated hybrid. An even number of electrons was relaxed without spin, and then tested for a lower magnetic state in r²SCAN, but in the hybrids only at a peroxide's saddles with a narrow gap. \"HSE06, relaxed\" is no single point, but has each structure converged again in HSE06. At each charge DFT relaxed starting structures about the site. Where a first round of those gave a form of the wanted sort, with an even number of electrons, a learned potential proposed more. The lowest form of that sort was taken, which needn't be the lowest in the cell. Where hops were searched, it then settled, step by step, into any lower minimum that it reaches with its charge kept, either over less than 0.2 eV or, if that minimum is no hop away, by a way no higher than its lowest hop. The film wasn't annealed about it. At −2 the added O is an oxide ion like the rest, and is taken to be the one that is left over when all O are matched to the perfect film's sites by the least movement. At 0 two O are bonded, as a peroxide. The first starts lay within about 3.5 Å of the chosen O, and were followed wherever they relaxed to. The charge −1, which has one hole within 4.2 Å of the added O, was searched from their forms. A single hole counts as trapped if two atoms have at least 0.45 of its spin in r²SCAN, by Hirshfeld's moments. r²SCAN tends to spread a hole, and to distort the film too little about it. It may find none where a hybrid would, and the hybrids' single points may bind one too weakly. That, or a missed form, would make the correlation energy U too low. So a hole was also relaxed in HSE06 directly, with the metals pushed back from one O near the defect, and the spin set there. It began from r²SCAN's lowest minimum, or from the form with no hole, and r²SCAN's starts may include its result. In \"HSE06, relaxed\", levels and comparisons between sites take the lower of the two forms, unless that hole went over 4.2 Å away. Where it's over 0.1 eV the lower, those comparisons leave out the other methods' values that involve this charge, as a film's means always do. They leave out those values in every method where HSE06's hole didn't stay at the defect, and r²SCAN's lies over 0.2 eV above one that spread or went elsewhere. A formation energy has the Fermi level at the same method's conduction edge, counts O from ½O₂ at rest, and has Kumagai and Oba's correction for a charge's images. A level (q/q′) is the Fermi level at which those charges' lowest forms tie. Unless they say otherwise, levels are counted from the same method's conduction edge in the perfect cell, with its atoms at rest, so a positive one is in the band. The valence edge is that cell's highest filled level, and a level under it means that the holes would rather be in the band. Two charges' forms may lie at different places, and what is calculated from both then includes the energy of that move. The edges are from a 2×2×2 mesh through Γ. Electrons that spread over more than a quarter of the atoms are the band's, and give no value. Atoms' charges and spins, lengths and harmonic wavenumbers are r²SCAN's, the last with all but the defect's own atoms held. A free energy adds the ideal gases, those atoms' modes and an O₂'s spin states, less the chosen O's three modes for each O of the film that those atoms include or replace, and no other change in the film's vibrations or edges. To see whether the glass itself had relaxed, each of r²SCAN's forms was undone and relaxed, which can miss a gain. A form one hop away wasn't, and may include one. It's the end of a hop that was recorded, and others may end lower. In, Ga and Zn count as bonded to O, F or N within 2.65, 2.35 and 2.5 Å, and to Cl within 0.35 more. Two anions are bonded within 2.1 Å, or 2.3 with Cl. A metal's count of O leaves out an added O₂. Its bond to O is broken or made if it passes that length by 0.15 Å on both sides. Coordinates are in Å from the middle of the defect's anions, or from the O that has most of a lone hole, as are a form's distances to the chosen site and to other forms. The film's change leaves out any atom that is added or taken out, with its bonds.", "film's_making": "The film is modelled by 8 cubic, periodic and stoichiometric cells of 168 atoms, with no surface and no hydrogen of their own. A learned potential cooled each from a melt, at 10 K/ps from 1,900 to 700 K, at no pressure. r²SCAN relaxed the cells to zero pressure, though a cube keeps a shear stress of about 1 GPa, and aged them: it put a vacancy (neutral, and +2) or a proton at each O, or a hydride beside each metal atom, relaxed, undid that and relaxed again, and kept any form that was over 0.04 eV lower with no O–O or metal–metal bond. A wider search can still find lower ones. A sputtered or ALD film isn't made so, and its structure may differ.", "known_errors": "At 30 sites of ten such defects in three compositions, r²SCAN's search was repeated with up to twice the starts and other random shakes. Of their 55 forms, 51 kept their energy within 0.05 eV. The other four differed by 0.3 to 0.5 eV (20 to 35% of r²SCAN's mean gap), two each way, so a search can miss a lower form. In cells four times as large, relaxed again in r²SCAN at the lower cutoff and with no new search, 55 formation energies moved by 0.13 eV, and 39 levels by 0.12 (root mean squares; both about 9% of that gap). Those of charged added O, of two holes and of two trapped electrons moved by up to 0.5. At the same structures, 16 r²SCAN levels differed in VASP by 0.04 eV, and 47 formation energies by 0.08 (root mean squares; 3 and 6% of that gap). From each method's conduction edge, 27 two-electron levels of added O, and of N, F or Cl in an O's place, lay on average 0.60 eV higher in r²SCAN than in the RPA with G₀W₀'s edge, and 0.42 higher in HSE06 (20 and 14% of G₀W₀'s gap). DD-PBE0's and HISS's differed from the RPA's by 2 and 4% of it (root mean squares).", "lab_check": "No energy or level of this defect in an amorphous film was compared with a measurement, so those and their trends with composition are unchecked. We found no sound measured energy of a peroxide of In, Ga or Zn. In crystals, the enthalpies of making Li₂O₂, SrO₂ and BaO₂ from their metals' oxides and O₂ were compared with measured ones, at 298 K and with r²SCAN's harmonic modes. HSE06's were too high by 0.29 eV for each added O (a root mean square; 49% of their size), which misses our bar of 0.2 eV, DD-PBE0's by 49%, HISS's by 41% and r²SCAN's by 27%. HSE06's changes between metals were off by 17% of the measured changes, within our bar of 50%. HSE06's gap of amorphous InGaZnO₄ is 21% under measured ones, and DD-PBE0's and HISS's are 8 to 9% over.", "cell": {"atoms": "In42 Ga14 Zn14 O98", "side_Å": 12.97, "film's_density_g/cm³": 6.27}, "site": "cell 8, site 148, an O that was chosen at random, apart from its cell's others", "cell's_gap_eV": {"r²SCAN": 0.95, "HSE06": 2.0, "DD-PBE0": 2.79, "HISS": 2.9, "HSE06, relaxed": 2.06}, "calculated_static_permittivity_in_the_correction": 13.9, "charges": [{"charge": "0", "starting_structures": "48", "it_is": "a peroxide ion", "bonds": ["O–O at 1.490 Å"], "its_anions": [{"atom": "O", "its_metals_(and_how_many_O_each_has)": "In at 2.26 Å (6 O), In at 2.29 Å (6 O), In at 2.31 Å (5 O)", "Bader_charge_e": -0.72}, {"atom": "O", "its_metals_(and_how_many_O_each_has)": "In at 2.27 Å (6 O), In at 2.28 Å (6 O)", "Bader_charge_e": -0.71}], "from_the_chosen_site_Å": 3.54, "film's_change": {"furthest_move": "In by 0.80 Å", "move_over_0.5_Å": "1 In", "bonds_broken": "1 In–O", "bonds_made": "1 In–O and 1 Zn–O"}, "atoms_within_3.5_Å_xyz": "O -0.54 0.43 -0.29; O 0.54 -0.43 0.29; In -2.24 -1.09 0.05; In 0.30 -0.15 2.53; O -0.91 -1.76 -1.66; In -0.53 0.25 -2.55; In -0.13 2.67 -0.06; In 0.97 -2.33 -0.89; O 0.47 1.94 1.90; O -1.73 -0.77 2.00; O 1.56 -0.50 -2.33; O 0.53 2.16 -2.13; O 2.40 0.22 2.28; Ga 2.36 1.99 1.50; In 3.33 -0.76 0.71", "its_own_atoms'_wavenumbers_cm⁻¹": [835, 498, 410, 374, 264, 234], "formation_energy_eV": {"r²SCAN": 0.22, "HSE06": 0.51, "DD-PBE0": 0.5, "HISS": 0.52, "HSE06, relaxed": 0.51}, "to_add_for_a_free_energy_eV": {"against": "0.2 bar of O₂"}}, {"charge": "−1", "starting_structures": "13", "its_anions": [{"atom": "O", "its_metals_(and_how_many_O_each_has)": "In at 2.10 Å (5 O), In at 2.22 Å (6 O), In at 2.25 Å (6 O)", "Bader_charge_e": -1.03, "spin": 0.43}], "atoms_with_at_least_0.1_of_the_hole's_spin": [{"atom": "O", "its_metals_(and_how_many_O_each_has)": "In at 2.13 Å (6 O), In at 2.16 Å (5 O), In at 2.17 Å (6 O)", "Bader_charge_e": -1.0, "spin": 0.46, "is_the_defect's_own_atom": false}, {"atom": "O", "its_metals_(and_how_many_O_each_has)": "In at 2.10 Å (5 O), In at 2.22 Å (6 O), In at 2.25 Å (6 O)", "Bader_charge_e": -1.03, "spin": 0.43, "from_the_first_Å": 2.29, "is_the_defect's_own_atom": true}], "from_the_chosen_site_Å": 4.64, "film's_change": {"furthest_move": "In by 0.90 Å", "move_over_0.5_Å": "1 In and 2 O", "bonds_broken": "1 In–O", "bonds_made": "2 In–O and 1 Zn–O"}, "atoms_within_3.5_Å_xyz": "O 0.00 0.00 0.00; In 0.00 -1.73 -1.19; In -0.61 0.53 2.06; In 2.23 -0.06 0.30; O -1.69 1.30 -0.83; O 1.44 -2.12 0.59; O 1.52 0.97 2.00; O 0.66 0.33 -2.79; O -1.79 -1.06 -2.07; O -0.45 2.63 1.47; O -2.65 -0.05 1.57; O 2.30 2.02 -0.53; O -1.26 -2.84 0.27; In -3.12 -0.26 -0.42; Ga 1.44 2.69 1.12; In -1.43 1.00 -2.93", "formation_energy_eV": {"r²SCAN": 0.23, "HSE06": 0.53, "DD-PBE0": 0.19, "HISS": 0.16, "HSE06, relaxed": 0.49}, "of_which_the_images'_correction_in_r²SCAN_eV": 0.07, "the_hole_as_it_relaxed_in_HSE06_directly,_with_that_method's_lengths_and_spins": {"its_anions": [{"atom": "O", "its_metals_(and_how_many_O_each_has)": "In at 2.09 Å (5 O), In at 2.23 Å (6 O), In at 2.27 Å (6 O)", "spin": 0.47}], "atoms_with_at_least_0.1_of_the_hole's_spin": [{"atom": "O", "its_metals_(and_how_many_O_each_has)": "In at 2.09 Å (5 O), In at 2.23 Å (6 O), In at 2.27 Å (6 O)", "spin": 0.47, "is_the_defect's_own_atom": true}, {"atom": "O", "its_metals_(and_how_many_O_each_has)": "In at 2.12 Å (6 O), In at 2.15 Å (5 O), In at 2.16 Å (6 O)", "spin": 0.45, "from_the_first_Å": 2.24, "is_the_defect's_own_atom": false}], "from_the_chosen_site_Å": 4.61, "from_the_other_charges'_forms_Å": {"0": 1.2, "−2": 6.9}, "film's_change": {"furthest_move": "In by 0.99 Å", "move_over_0.5_Å": "1 In and 1 O", "bonds_broken": "2 In–O", "bonds_made": "2 In–O and 1 Zn–O"}, "formation_energy_eV": {"HSE06, relaxed": 0.49}}}, {"charge": "−2", "starting_structures": "39", "it_is": "an oxide ion", "its_anions": [{"atom": "O", "its_metals_(and_how_many_O_each_has)": "Ga at 2.01 Å (5 O), Zn at 2.03 Å (4 O), Zn at 2.08 Å (5 O), In at 2.18 Å (6 O)", "Bader_charge_e": -1.3}], "from_the_chosen_site_Å": 5.35, "film's_change": {"furthest_move": "O by 1.13 Å", "move_over_0.5_Å": "6 O, 1 In, 2 Zn and 2 Ga", "bonds_broken": "1 In–O, 1 Ga–O and 3 Zn–O", "bonds_made": "3 In–O, 1 Ga–O and 3 Zn–O"}, "atoms_within_3.5_Å_xyz": "O 0.00 0.00 0.00; Ga -0.50 -1.50 1.25; Zn -1.06 0.52 -1.65; Zn 1.02 1.82 -0.10; In 1.29 -1.20 -1.28; O -1.89 -0.24 1.76; O 0.33 -2.62 0.04; O 1.70 0.82 -1.90; O -0.53 -1.13 -2.68; O 0.19 2.49 1.64; O 0.85 -1.68 2.61; O -2.67 1.47 -1.03; O 3.14 -1.20 -0.14; In -1.50 1.61 2.61; In -3.42 -0.13 0.18; O -2.80 -1.92 -0.61", "its_own_atoms'_wavenumbers_cm⁻¹": [491, 441, 348], "highest_filled_Kohn–Sham_level,_where_it's_over_the_valence_edge_and_lies_at_the_defect,_from_the_conduction_edge_eV": {"r²SCAN": -0.49, "HSE06": -1.52, "DD-PBE0": -2.3, "HISS": -2.4, "HSE06, relaxed": -1.61}, "formation_energy_eV": {"r²SCAN": 0.01, "HSE06": 0.06, "DD-PBE0": -0.62, "HISS": -0.66, "HSE06, relaxed": -0.01}, "of_which_the_images'_correction_in_r²SCAN_eV": 0.32, "to_add_for_a_free_energy_eV": {"against": "0.2 bar of O₂"}}], "between_the_charges'_forms_in_r²SCAN_Å": {"0 and −1": 1.3, "0 and −2": 6.2, "−1 and −2": 6.9}, "levels_from_the_conduction_edge_eV": {"(0/−2)": {"r²SCAN": -0.11, "HSE06": -0.22, "DD-PBE0": -0.56, "HISS": -0.59, "HSE06, relaxed": -0.26}, "(0/−1)": {"r²SCAN": 0.01, "HSE06": 0.02, "DD-PBE0": -0.31, "HISS": -0.35, "HSE06, relaxed": -0.02}, "(−1/−2)": {"r²SCAN": -0.22, "HSE06": -0.47, "DD-PBE0": -0.81, "HISS": -0.82, "HSE06, relaxed": -0.5}}, "those_levels_over_the_valence_edge_eV": {"(0/−2)": {"r²SCAN": 0.84, "HSE06": 1.77, "DD-PBE0": 2.23, "HISS": 2.31, "HSE06, relaxed": 1.81}, "(0/−1)": {"r²SCAN": 0.96, "HSE06": 2.02, "DD-PBE0": 2.48, "HISS": 2.54, "HSE06, relaxed": 2.05}, "(−1/−2)": {"r²SCAN": 0.73, "HSE06": 1.53, "DD-PBE0": 1.98, "HISS": 2.08, "HSE06, relaxed": 1.57}}, "correlation_energy_U,_the_second_electron's_level_less_the_first's_eV": {"r²SCAN": -0.23, "HSE06": -0.49, "DD-PBE0": -0.49, "HISS": -0.47, "HSE06, relaxed": -0.48}, "stablest_of_these_charges_at_the_conduction_edge,_before_any_hop": {"r²SCAN": "−2", "HSE06": "−2", "DD-PBE0": "−2", "HISS": "−2", "HSE06, relaxed": "−2"}, "those_methods_agree_on_it": true, "notes": ["At charge −2, this is the form into which it settled while its hops were searched, 0.04 eV under the first search's lowest in r²SCAN.", "At charge −2, the film doesn't go back once the defect is undone, but in r²SCAN stays 0.27 eV over where it began."], "note_on_the_runs": "A run of rough relaxations has up to four, with the time of all and the steps of the longest.", "run_times": ["rough r²SCAN relaxations of a search, in our DFT code, 42 runs (168 to 169 atoms): 91 to 3,176 s each on 4 vCPUs (AMD EPYC, Intel Xeon).", "relaxations with a learned potential, and not DFT, 2 runs (169 atoms): 7 to 10 s each on one shared H100.", "r²SCAN relaxation and single point, in our DFT code, 7 runs (168 to 169 atoms): 233 to 551 s each on 8 vCPUs (AMD EPYC, Intel Xeon).", "single points in HSE06, DD-PBE0, HISS, with the search for lower states, in our DFT code, 3 runs (169 atoms): 38 to 114 s each on one H100.", "HSE06 relaxation and single point, in our DFT code, 4 runs (169 atoms): 24 to 55 s each on one H100.", "r²SCAN force constants by finite differences, in our DFT code, 4 runs (168 to 169 atoms): 200 to 726 s each on 8 vCPUs (AMD EPYC, Intel Xeon).", "the molecule O₂ in each method, in our DFT code (2 atoms): 46 s on one H200.", "single points in HSE06, DD-PBE0, HISS, with the search for lower states, in our DFT code (169 atoms): 568 s on 16 vCPUs (AMD EPYC).", "HSE06 relaxation and single point, in our DFT code (169 atoms): 1,199 s on 16 vCPUs (Intel Xeon).", "rough r²SCAN relaxations of a search, in our DFT code (168 atoms): 62 s on 8 vCPUs (AMD EPYC).", "single points in HSE06, DD-PBE0, HISS, with the search for lower states, in our DFT code (168 atoms): 39 s on one H200.", "HSE06 relaxation and single point, in our DFT code (168 atoms): 23 s on one H200.", "single points in r²SCAN, HSE06, DD-PBE0, HISS, with the search for lower states, in our DFT code (168 atoms): 119 s on one H200.", "single points in HSE06, with the search for lower states, in our DFT code (168 atoms): 42 s on one H200."]}